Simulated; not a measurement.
{"formula": "InAl2F9", "space_group": "P321", "property": "electric field gradients and quadrupole couplings", "method": {"name": "r²SCAN", "program": "dft", "known_error": "In our tests on 74 crystals, 83 quadrupole couplings of various elements lay typically 10% from the measured ones, and within 25% four times in five, though small ones can be far off."}, "notes": ["The gradients are for atoms at rest. Vzz is the tensor's principal value of largest size. A coupling is the size of eQVzz/h, for the isotope's tabulated quadrupole moment Q (Stone, IAEA, INDC(NDS)-0833, 2021). A site's number counts its element's sites in the structure's order.", "Spin–orbit coupling is left out, which can move the gradients at and beside In. In our tests it moved some heavy elements' by next to nothing, and Bi's in Bi₂Se₃ by over half.", "The remaining notes are on the crystal's structure and ground state.", "The gap of a halide in r²SCAN is typically 25 to 35% too narrow, by our tests."], "structure": {"cell": {"a": 5, "c": 6.775}, "sites": [["In", "1a", 0, 0, 0], ["Al", "2d", "1/3", "2/3", 0.351], ["F", "3f", 0.5864, 0, 0.5], ["F", "6g", 0.0761, 0.352, 0.1933]], "relaxed_in": "r²SCAN", "starting_structure": "a calculated one, made by putting other elements into a structure from the Materials Project or the Crystallography Open Database and relaxing it with the learned potential PET-OMat"}, "values": {"sites": {"In": {"Vzz_1e21_V_per_m2": -6.87, "asymmetry": 0.0, "isotope": "115In", "quadrupole_coupling_size_MHz": 128, "highest_NQR_line_MHz": 21.4}, "Al": {"Vzz_1e21_V_per_m2": -0.05, "asymmetry": 0.0, "Vzz_axis": "along c", "isotope": "27Al", "quadrupole_coupling_size_MHz": 0.178, "highest_NQR_line_MHz": 0.053}, "F1": {"Vzz_1e21_V_per_m2": 12.2, "asymmetry": 0.14}, "F2": {"Vzz_1e21_V_per_m2": 12.1, "asymmetry": 0.19}}}, "ground_state": {"method": "r²SCAN", "program": "dft", "energy_above_hull_meV_per_atom": 28, "magnetic_order": "none"}, "notes_on_the_results": {"notes": ["By Löwdin's projections, Al's p orbital along the axis of Vzz holds 0.35 electrons, and the two across it 0.35 each on average. These counts move charge from anions to cations, so they compare only between sites with like neighbours, and to about 0.03 electron. In our tests an imbalance of under 0.2 electron followed the gradient poorly."]}, "run_times": {"this_property": ["r²SCAN single point with electric field gradients (12 atoms, 288 k-points): 10 s on 4 vCPUs (AMD EPYC).", "r²SCAN single point (12 atoms, 288 k-points): 12 s on 4 vCPUs (AMD EPYC).", "Together these used 88 vCPU-seconds."]}}